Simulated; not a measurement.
{"material": "amorphous SiO₂/largely crystalline HfO₂ with an oxide layer of 75% Sc and 25% Bi", "family": "dipole layers between amorphous silica and largely crystalline hafnia", "design": {"dopant": "Bi", "codopant": "Sc", "share": 75}, "added_cations_1e14_per_cm2": {"Bi": 1.81, "Sc": 5.44}, "method": "Learned potentials made this structure. NEP89 quenched the two films, and PET-MAD relaxed them, and then, with every mass set to 25 u, melted the middle of the stack at 5000 K, held it at 3200 K for 4.5 ps, cooled it to 1400 K in 9 ps and then to 100 K, and relaxed it. r²SCAN at 500 eV (PAW, Γ point, dipole correction) then relaxed it for up to 12 steps, towards 0.12 eV/Å. Atoms tagged 0 stayed where the potentials put them, and those tagged 2 moved as one body. The undoped stacks' and crystalline oxides' values were calculated beforehand in the DFT code, with the same PAW files. A threshold shift is the vacuum step of a blank, which is the same stack with a layer of HfO₂, less this stack's.", "check_against_measurements": "This method missed its check: for six elements, differences between mean shifts were 0.32 V off, where 0.25 was allowed and predicting no change gives 0.44. That supports a large change's direction, and not its size. The other quantities are unchecked. No measured shift was compared for Bi. Measured with Sc alone, in other stacks: −0.05 V for a whole film of its oxide, with fixed charge taken out (Adachi et al., ECS Transactions 11(4), 157, 2007).", "limits": "There is no silicon channel, gate metal or fixed charge, and the layer was put at the interface by hand. The potentials have no explicit long-range electrostatics. PET-MAD's energies favour large dipoles more than r²SCAN's do, so it probably exaggerates differences between layers. The slab's free faces can set its gap. The melt's height is fixed by an assumed volume for each oxide, which the added thickness mostly repeats.", "note": "This is one small glass. Its step scatters from glass to glass by 0.6 to 1.2 V, depending on the layer, so only the mean of many is a prediction. A state's shares are as the DFT code divides it among the atoms, and another division would give other shares.", "zero_of_the_shifts": "The blank only adds HfO₂ to HfO₂, which should shift nothing, yet its vacuum step lies 0.26 ± 0.05 V from that of the stack with no layer, for an unknown cause. So the zero of these shifts is unsure by about that much, and those from the blank were mostly more negative than the measured ones.", "threshold_shift_of_all_cells_V": {"mean": -0.292, "standard_error": 0.066, "cells": 126, "mean_from_the_stack_with_no_layer": -0.022}, "r2SCAN": {"vacuum_step_hafnia_less_silica_eV": -1.143, "slab_gap_eV": 4.012, "highest_filled_state_shares": {"O": 0.83, "Si": 0.01, "Hf": 0.02, "Sc": 0.01, "Bi": 0.12}, "lowest_empty_state_shares": {"O": 0.42, "Si": 0.0, "Hf": 0.13, "Sc": 0.04, "Bi": 0.41}, "threshold_shift_V": -0.272, "largest_force_left_eV_per_angstrom": 0.119, "dopants": {"Bi": {"effective_coordination_number": 4.11, "oxygen_bond_angstrom": 2.244, "share_of_its_oxygens_on_Si": 0.2, "share_of_its_oxygens_on_Hf": 0.8}, "Sc": {"effective_coordination_number": 5.2, "oxygen_bond_angstrom": 2.086, "share_of_its_oxygens_on_Si": 0.18, "share_of_its_oxygens_on_Hf": 0.86}}, "Si_O_Si_bridges": 44, "oxygens_on_one_Si": 8, "O_O_bonds": 0}, "structure_from_the_learned_potentials": {"cell_angstrom": [10.5, 10.5, 29.0], "elements": "O O O O O Si Si O Si Si Si O Si Si O O O Si O Si Si O O Si Si Si O O O O O Si O O O O O O O O Si O O O Si O O O O O O O O Si O O O Si Si O Si Si Si O Si O Si O O O O O Hf O O O Hf O Hf O O O O O O O Hf O O O Hf Hf O O O O Hf O O O O O O Hf Hf O Hf O Hf O O Hf O O Hf Hf O O Hf O Hf O Hf O Hf O Hf O O Hf O Hf O O Hf O O O O O O O Hf Hf O Sc O O O Bi O O Sc Sc O O O O Sc Sc Sc O O Bi", "tags": "10101100000011110010110100110001001100111010000101011100101101001011011021122222121211221221222121211111111222211122211221121112221212122121121111111111111111111111", "positions_angstrom": [[0.679, 8.517, 11.94], [6.463, 9.793, 5.36], [8.508, 6.519, 12.252], [7.145, 3.904, 5.741], [7.144, 4.36, 12.235], [9.39, 0.77, 9.153], [5.062, 9.721, 6.198], [4.737, 3.018, 6.284], [2.286, 0.317, 6.278], [1.471, 7.931, 7.547], [6.609, 5.971, 8.633], [3.157, 4.156, 8.014], [6.29, 2.184, 14.758], [1.371, 7.492, 13.08], [1.263, 8.182, 9.196], [5.454, 2.852, 13.503], [5.326, 6.929, 8.259], [5.747, 4.28, 6.476], [4.479, 5.048, 12.371], [3.699, 2.698, 7.474], [0.886, 9.205, 10.412], [5.314, 3.331, 10.753], [3.79, 0.089, 5.642], [5.601, 3.87, 12.245], [8.681, 3.822, 6.309], [6.807, 9.943, 8.628], [10.046, 10.033, 9.991], [4.646, 7.166, 10.904], [4.597, 8.189, 6.089], [6.177, 4.528, 8.027], [0.676, 4.201, 8.653], [4.138, 2.382, 10.208], [8.748, 3.639, 7.929], [8.982, 10.395, 5.421], [0.365, 6.815, 14.097], [6.922, 5.912, 10.19], [1.889, 9.407, 6.99], [8.011, 6.479, 7.913], [9.805, 2.18, 9.838], [7.756, 0.652, 9.176], [2.193, 4.264, 9.301], [4.516, 2.015, 8.693], [2.632, 0.59, 13.283], [9.978, 0.842, 7.637], [9.97, 1.032, 6.022], [5.452, 10.163, 7.737], [8.366, 7.775, 5.598], [2.605, 2.983, 10.237], [2.732, 6.909, 7.295], [2.432, 6.535, 12.405], [0.962, 0.732, 5.414], [2.037, 10.3, 10.745], [4.203, 1.17, 11.216], [3.604, 6.058, 11.42], [9.45, 2.54, 5.662], [2.49, 1.681, 7.151], [6.563, 8.523, 12.358], [7.912, 9.303, 5.939], [5.43, 8.568, 11.244], [6.171, 9.17, 9.913], [9.066, 6.73, 6.653], [8.022, 5.368, 11.268], [4.341, 6.862, 6.949], [4.889, 5.607, 6.044], [3.215, 0.094, 11.851], [9.337, 5.275, 5.971], [9.72, 3.679, 9.224], [4.166, 9.317, 11.95], [0.046, 7.358, 6.983], [2.73, 5.526, 10.148], [9.197, 4.635, 10.418], [7.828, 9.237, 7.573], [9.58, 9.46, 22.1], [1.308, 8.086, 17.033], [1.362, 9.848, 19.032], [0.192, 0.711, 21.82], [6.911, 7.71, 23.191], [5.76, 2.46, 23.63], [4.32, 2.458, 22.11], [2.952, 9.452, 23.572], [9.06, 9.438, 19.908], [0.508, 5.961, 23.636], [1.618, 5.04, 18.388], [5.76, 5.964, 23.63], [7.477, 3.15, 15.249], [9.374, 2.556, 19.864], [6.912, 4.211, 23.196], [2.95, 5.955, 23.584], [3.979, 9.61, 19.868], [0.193, 4.209, 21.823], [9.577, 2.461, 22.102], [4.996, 9.513, 18.099], [2.915, 0.709, 21.625], [5.44, 4.208, 21.814], [2.951, 2.451, 23.589], [3.862, 3.892, 17.765], [9.578, 5.961, 22.099], [4.173, 2.418, 19.952], [0.508, 2.458, 23.64], [6.919, 5.995, 19.683], [6.304, 4.175, 18.079], [8.833, 0.117, 17.274], [0.524, 4.069, 16.278], [7.564, 4.722, 16.385], [2.932, 8.025, 15.896], [6.384, 8.122, 18.55], [2.467, 4.513, 16.415], [5.442, 7.707, 21.805], [4.323, 5.957, 22.109], [2.918, 7.696, 21.624], [8.199, 2.464, 23.568], [9.676, 7.347, 15.675], [4.331, 9.493, 16.117], [4.044, 5.849, 19.914], [1.66, 7.706, 23.209], [1.658, 4.206, 23.216], [8.168, 4.21, 21.611], [8.6, 5.787, 15.147], [8.337, 7.562, 19.405], [8.168, 0.715, 21.611], [6.909, 0.711, 23.193], [6.861, 2.38, 19.664], [0.266, 10.09, 17.276], [8.199, 9.461, 23.561], [2.955, 4.136, 19.566], [1.62, 2.58, 19.615], [5.386, 2.312, 18.238], [2.915, 4.198, 21.632], [0.509, 9.458, 23.637], [4.325, 9.457, 22.102], [6.337, 0.448, 18.274], [1.66, 0.706, 23.211], [0.423, 1.646, 17.442], [0.196, 7.711, 21.815], [7.846, 4.144, 19.585], [5.76, 9.46, 23.623], [8.2, 5.964, 23.563], [3.713, 0.906, 17.849], [8.17, 7.708, 21.608], [3.144, 6.124, 15.554], [9.208, 7.52, 17.617], [5.438, 0.71, 21.808], [2.616, 0.83, 19.563], [5.46, 6.24, 18.336], [8.862, 4.275, 17.848], [8.169, 0.772, 19.375], [6.81, 0.712, 14.46], [6.124, 6.12, 16.475], [2.612, 2.778, 15.4], [6.977, 6.992, 13.695], [2.204, 8.536, 14.058], [10.234, 9.304, 15.413], [0.13, 3.413, 18.376], [0.64, 2.248, 15.542], [8.086, 8.378, 14.831], [9.984, 1.1, 14.346], [3.822, 7.619, 17.905], [5.271, 2.084, 16.059], [8.408, 10.397, 15.249], [3.572, 0.97, 15.607], [0.904, 10.234, 13.976], [9.431, 5.944, 20.025], [1.712, 0.225, 15.814], [2.101, 7.669, 19.268]]}, "structure_after_r2SCAN": {"cell_angstrom": [10.5, 10.5, 29.0], "elements": "O O O O O Si Si O Si Si Si O Si Si O O O Si O Si Si O O Si Si Si O O O O O Si O O O O O O O O Si O O O Si O O O O O O O O Si O O O Si Si O Si Si Si O Si O Si O O O O O Hf O O O Hf O Hf O O O O O O O Hf O O O Hf Hf O O O O Hf O O O O O O Hf Hf O Hf O Hf O O Hf O O Hf Hf O O Hf O Hf O Hf O Hf O Hf O O Hf O Hf O O Hf O O O O O O O Hf Hf O Sc O O O Bi O O Sc Sc O O O O Sc Sc Sc O O Bi", "tags": "10101100000011110010110100110001001100111010000101011100101101001011011021122222121211221221222121211111111222211122211221121112221212122121121111111111111111111111", "positions_angstrom": [[0.44, 8.301, 11.802], [6.463, 9.793, 5.36], [8.505, 6.464, 12.274], [7.145, 3.904, 5.741], [7.111, 4.319, 12.169], [9.379, 0.779, 9.144], [5.062, 9.721, 6.198], [4.737, 3.018, 6.284], [2.286, 0.317, 6.278], [1.471, 7.931, 7.547], [6.609, 5.971, 8.633], [3.157, 4.156, 8.014], [6.143, 2.202, 14.61], [1.24, 7.452, 12.984], [1.287, 8.203, 9.184], [5.305, 2.902, 13.389], [5.326, 6.929, 8.259], [5.747, 4.28, 6.476], [4.474, 5.132, 12.295], [3.699, 2.698, 7.474], [0.808, 9.14, 10.424], [5.238, 3.352, 10.697], [3.79, 0.089, 5.642], [5.546, 3.915, 12.163], [8.681, 3.822, 6.309], [6.807, 9.943, 8.628], [10.033, 10.032, 9.959], [4.582, 7.236, 10.83], [4.597, 8.189, 6.089], [6.177, 4.528, 8.027], [0.676, 4.201, 8.653], [4.083, 2.37, 10.19], [8.748, 3.639, 7.929], [8.982, 10.395, 5.421], [0.343, 6.732, 14.08], [6.916, 5.931, 10.192], [1.889, 9.407, 6.99], [8.011, 6.479, 7.913], [9.808, 2.179, 9.839], [7.748, 0.665, 9.163], [2.183, 4.269, 9.286], [4.516, 2.015, 8.693], [2.725, 0.633, 13.351], [9.978, 0.842, 7.637], [9.97, 1.032, 6.022], [5.452, 10.163, 7.737], [8.366, 7.775, 5.598], [2.558, 2.979, 10.219], [2.732, 6.909, 7.295], [2.382, 6.559, 12.344], [0.962, 0.732, 5.414], [1.91, 10.188, 11.022], [4.122, 1.122, 11.142], [3.566, 6.116, 11.363], [9.45, 2.54, 5.662], [2.49, 1.681, 7.151], [6.61, 8.485, 12.288], [7.912, 9.303, 5.939], [5.438, 8.58, 11.224], [6.17, 9.183, 9.9], [9.066, 6.73, 6.653], [8.013, 5.35, 11.258], [4.341, 6.862, 6.949], [4.889, 5.607, 6.044], [3.228, 0.066, 11.926], [9.337, 5.275, 5.971], [9.722, 3.676, 9.218], [4.229, 9.336, 12.014], [0.046, 7.358, 6.983], [2.709, 5.546, 10.103], [9.192, 4.635, 10.402], [7.828, 9.237, 7.573], [9.377, 9.688, 21.852], [1.166, 8.075, 16.747], [1.213, 9.887, 18.79], [-0.01, 0.938, 21.573], [6.708, 7.937, 22.943], [5.557, 2.687, 23.383], [4.118, 2.686, 21.863], [2.749, 9.679, 23.325], [8.878, 9.698, 19.671], [0.305, 6.188, 23.388], [1.452, 5.237, 18.148], [5.558, 6.191, 23.383], [7.341, 3.167, 15.087], [9.146, 2.759, 19.66], [6.709, 4.438, 22.948], [2.748, 6.182, 23.336], [3.847, 9.891, 19.667], [-0.01, 4.436, 21.576], [9.374, 2.688, 21.855], [4.802, 9.703, 17.896], [2.712, 0.936, 21.378], [5.238, 4.436, 21.567], [2.749, 2.678, 23.342], [3.61, 3.941, 17.492], [9.376, 6.188, 21.851], [3.971, 2.597, 19.72], [0.305, 2.685, 23.392], [6.766, 6.207, 19.432], [6.05, 4.348, 17.888], [8.607, 0.254, 16.875], [0.316, 4.094, 16.162], [7.334, 4.761, 16.209], [2.837, 8.09, 15.684], [6.234, 8.32, 18.285], [2.261, 4.588, 16.162], [5.239, 7.934, 21.557], [4.12, 6.184, 21.862], [2.715, 7.924, 21.377], [7.996, 2.691, 23.32], [9.626, 7.411, 15.569], [4.156, 9.617, 15.911], [3.89, 5.992, 19.651], [1.457, 7.933, 22.962], [1.456, 4.433, 22.968], [7.965, 4.438, 21.364], [8.516, 5.842, 15.146], [8.159, 7.816, 19.188], [7.965, 0.942, 21.363], [6.706, 0.938, 22.946], [6.637, 2.571, 19.46], [-0.031, 10.062, 17.099], [7.996, 9.688, 23.313], [2.777, 4.293, 19.318], [1.428, 2.767, 19.426], [5.167, 2.452, 18.026], [2.713, 4.425, 21.384], [0.306, 9.685, 23.39], [4.122, 9.684, 21.854], [6.163, 0.619, 18.086], [1.458, 0.934, 22.964], [0.189, 1.657, 17.384], [-0.007, 7.938, 21.568], [7.605, 4.326, 19.37], [5.558, 9.688, 23.376], [7.997, 6.191, 23.315], [3.513, 1.048, 17.632], [7.967, 7.935, 21.361], [3.073, 6.194, 15.379], [9.265, 8.051, 17.492], [5.236, 0.938, 21.561], [2.379, 0.957, 19.31], [5.296, 6.46, 18.106], [8.65, 4.435, 17.662], [7.952, 0.998, 19.167], [6.618, 0.734, 14.254], [5.978, 6.263, 16.255], [2.351, 2.844, 15.175], [6.909, 6.952, 13.641], [2.045, 8.599, 13.86], [10.117, 9.337, 15.122], [-0.063, 3.505, 18.192], [0.403, 2.258, 15.448], [7.967, 8.356, 14.756], [9.871, 1.16, 14.098], [3.628, 7.802, 17.728], [5.095, 2.156, 15.875], [8.279, 10.423, 14.917], [3.363, 1.064, 15.405], [0.819, 10.335, 13.815], [9.285, 6.232, 19.762], [1.487, 0.309, 15.688], [1.784, 7.676, 18.961]]}, "run_times": ["melt and quench of 2 cells with the learned potential PET-MAD, 64 runs (164 atoms): 3,296 to 5,388 s each on 4 vCPUs (AMD EPYC).", "r²SCAN relaxation, 126 runs (164 atoms): 92 to 1,962 s each on 16 vCPUs (AMD EPYC, Intel Xeon).", "HSE06 single point, 4 runs (164 atoms): 405 to 858 s each on 16 vCPUs (AMD EPYC, Intel Xeon)."]}